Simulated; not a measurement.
{"material": "amorphous Ga₁₁Te₈₉", "nominal_atomic_percent": {"Ga": 11.0, "Te": 89.0}, "how_its_cells_were_made": "A learned potential (a NEP) cooled 6 melts of about 100 atoms (starting temperature 1200 K) at 0.7 K/ps, under 0.3 GPa, and another, PET-MAD, annealed them. VASP, in r²SCAN+rVV10 without spin, then relaxed each glass's atoms and volume at 0 K. The melts were cooled under a load, which was chosen to bring six trial glasses near their measured densities. So fast a quench leaves more disorder than a real glass has, and the composition may really crystallise or unmix.", "cell": "Number 5 of 6. One cell's values scatter about the glass's.", "atoms_in_the_cell": {"Ga": 12, "Te": 91}, "structure": {"method": "A learned potential's quench, last relaxed in r²SCAN+rVV10 by our DFT code.", "cubic_cell_side_angstrom": 15.451, "positions_angstrom": {"Ga": [[2.07, 6.72, 11.16], [8.97, 8.71, 5.52], [9.54, 6.58, 9.05], [14.73, 8.4, 10.84], [9.48, 13.95, 11.15], [3.71, 2.1, 1.11], [4.08, 9.31, 14.68], [6.82, 13.28, 5.69], [12.32, 14.96, 10.05], [13.93, 9.51, 14.87], [10.72, 11.91, 14.07], [9.47, 0.37, 6.92]], "Te": [[14.78, 7.06, 0.01], [5.36, 10.15, 11.34], [6.53, 8.25, 15.03], [14.68, 3.22, 10.28], [10.29, 13.94, 8.59], [13.84, 5.21, 6.73], [9.05, 14.97, 0.3], [5.82, 6.76, 3.67], [0.43, 13.26, 4.37], [1.51, 8.45, 9.22], [4.28, 0.31, 14.64], [9.33, 4.24, 5.22], [6.14, 14.45, 9.4], [8.77, 9.03, 9.45], [13.01, 1.47, 1.96], [3.21, 14.51, 10.47], [8.17, 12.44, 14.66], [13.25, 3.35, 4.03], [3.13, 7.29, 4.73], [2.5, 7.42, 13.69], [12.46, 3.86, 14.01], [11.68, 5.86, 10.27], [7.26, 5.7, 13.59], [2.8, 1.19, 8.79], [1.46, 3.43, 0.92], [15.0, 11.12, 1.26], [1.79, 14.99, 6.67], [14.23, 1.74, 13.45], [4.68, 3.44, 4.43], [15.08, 7.17, 5.07], [13.34, 12.67, 11.14], [4.72, 5.97, 1.19], [1.21, 3.14, 13.64], [12.78, 8.84, 9.24], [6.53, 10.68, 3.26], [0.46, 1.43, 5.09], [13.33, 1.61, 6.3], [12.23, 11.12, 4.87], [11.28, 7.62, 12.47], [12.74, 6.06, 1.59], [12.65, 13.74, 5.7], [6.82, 0.39, 6.5], [4.68, 12.49, 4.3], [10.26, 6.57, 6.47], [13.95, 11.39, 8.74], [12.7, 7.83, 3.7], [7.73, 9.71, 12.9], [3.94, 5.88, 7.76], [11.03, 0.38, 12.15], [12.99, 12.91, 1.72], [6.41, 9.13, 6.04], [3.81, 4.92, 10.61], [6.56, 12.03, 8.02], [2.31, 13.78, 2.16], [5.98, 3.48, 1.09], [4.0, 4.95, 13.59], [3.55, 0.92, 3.5], [11.34, 9.62, 15.13], [3.43, 11.43, 6.98], [10.65, 11.55, 11.45], [12.23, 13.97, 14.66], [0.59, 15.19, 0.47], [9.91, 6.11, 14.36], [6.67, 0.2, 1.51], [0.44, 14.47, 11.75], [5.18, 1.98, 12.65], [8.74, 2.67, 10.41], [2.57, 10.97, 9.75], [1.06, 10.84, 5.49], [15.07, 5.96, 11.76], [5.86, 4.05, 7.2], [0.58, 4.21, 8.08], [0.84, 13.04, 14.19], [10.39, 15.12, 4.52], [14.49, 0.56, 9.1], [4.17, 11.56, 13.39], [2.88, 9.96, 1.49], [7.64, 1.45, 3.94], [10.98, 2.55, 0.53], [8.58, 6.05, 2.65], [10.42, 10.33, 6.92], [2.14, 4.67, 4.57], [7.44, 5.09, 9.63], [10.32, 2.75, 7.56], [7.84, 2.76, 13.1], [9.51, 8.63, 2.94], [7.11, 13.75, 12.08], [15.43, 10.03, 12.78], [1.53, 7.7, 2.31], [6.23, 7.94, 8.68], [8.64, 12.71, 3.94]]}}, "density": {"method": "The volume that VASP's r²SCAN+rVV10 gave after the learned potential's quench.", "known_error": "It was about 4% under the measured density in 32 chalcogenide glasses and films.", "g_per_cm3": 5.6}, "thermal_conductivity": {"method": "Calculated by the harmonic theory of Allen and Feldman, in r²SCAN+rVV10 without spin, by our plane-wave PAW DFT code. That relaxed the cell's atoms again at its volume, to 0.003 eV/Å, and found its force constants by perturbation theory, at 420 eV and Γ. They were interpolated to 4×4×4 wavevectors. The long-ranged forces of the Born charges are left out in this cell, where the filled and empty levels at that k-point, which may be a defect's, lie within 0.5 eV, and the levels there are smeared by 0.05 eV. A mode's diffusivity sums its couplings to the others by the heat flux, and we gave that sum's delta function a Gaussian's standard deviation of 0.25 meV, which is four spacings of the lower half of the modes. The modes have Bose–Einstein statistics, and the structure is frozen at every temperature. Anharmonicity, the long free paths of sound waves, any electrons' heat and a film's interfaces are left out.", "known_error": "It usually reads low, and it failed its check on changes. For about 35 chalcogenide glasses and films at room temperature, it gave a median of about 0.75 of the measured value, and 0.6 to 1.15 for eight in ten. Most bulk selenides read about 0.7, as did Ge₂Sb₂Te₅, the best-measured film, while one laboratory's films and two Te-rich glasses mostly read high. It followed the changes among bulk Ge–Ga–Se glasses, but among like tellurides it did worse than assuming none. Other temperatures are unchecked, and many such glasses soften or crystallise below 600 K.", "at_300_k_w_per_m_k": 0.13, "along_x_y_and_z_at_300_k_w_per_m_k": [0.138, 0.12, 0.131], "by_temperature_w_per_m_k": {"100 K": 0.123, "150 K": 0.127, "200 K": 0.128, "250 K": 0.129, "300 K": 0.13, "400 K": 0.13, "500 K": 0.13, "600 K": 0.13}}, "run_times": ["r²SCAN+rVV10 relaxation, perturbation theory and Allen–Feldman sums in our DFT code (103 atoms): 5,919 s on 16 vCPUs (AMD EPYC)."]}